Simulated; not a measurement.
{"formula": "Ag7AsS6", "space_group": "P2_13", "property": "relaxed structure and ground state", "method": {"name": "r²SCAN+D4", "program": "dft", "in_general": "The crystal is relaxed with density functional theory in a plane-wave PAW code, using r²SCAN+D4, with spin. That is r²SCAN, a meta-GGA functional, with the D4 correction for dispersion forces. DFT starts from a learned potential's guess (PET-MAD or PET-OMat) where that lies near the starting structure, and from the starting structure too where the guess goes far. A few collinear magnetic orders are tried wherever a moment survives, and the relaxation keeps the starting symmetry unless such an order lowers it. All this is at 0 K, for perfectly ordered crystals, without zero-point energy, spin–orbit coupling or a Hubbard U. D4 adds an attraction between pairs of atoms, whose strength goes by their elements, their numbers of neighbours and their estimated charges, and a term for triples. For many elements the pairs' strength can change abruptly with the number of neighbours, which put steps of up to 40 meV per atom in the energies of their measured crystals as we scaled the cells. Such steps turned up with Be, Na, Mg, K, Ca, Cr, Mn, Fe, Co, Ni, Rb, Sr, Tc, Ru, Pd, In, Sn, Cs, Ba, Eu, Re, Os, Tl and Pb, though seldom with some of them. Smaller ones, of up to about 7 meV per atom, also turned up with some of the other elements, most often Mo and W."}, "structure": {"cell": {"a": 10.436}, "sites": [["Ag", "4a", 0.3474, 0.3474, 0.3474], ["Ag", "12b", 0.0106, 0.2793, 0.0107], ["Ag", "12b", 0.0748, 0.9001, 0.7351], ["As", "4a", 0.7493, 0.7493, 0.7493], ["S", "4a", 0.2144, 0.2144, 0.2144], ["S", "4a", 0.4807, 0.4807, 0.4807], ["S", "4a", 0.8708, 0.8708, 0.8708], ["S", "12b", 0.1274, 0.122, 0.8619]], "relaxed_in": "r²SCAN+D4", "starting_structure": "a measured one from the Crystallography Open Database", "before_relaxation": {"space_group": "P2_13", "cell": {"a": 10.475}, "sites": [["Ag", "4a", 0.354, 0.354, 0.354], ["Ag", "12b", 0.009, 0.2733, 0.0185], ["Ag", "12b", 0.0746, 0.9034, 0.7349], ["As", "4a", 0.7527, 0.7527, 0.7527], ["S", "4a", 0.2202, 0.2202, 0.2202], ["S", "4a", 0.4868, 0.4868, 0.4868], ["S", "4a", 0.8736, 0.8736, 0.8736], ["S", "12b", 0.1234, 0.1279, 0.8575]]}}, "values": {"volume_Å3_per_atom": 20.29, "density_g_per_cm3": 5.98, "formation_energy_eV_per_atom": -0.154, "band_gap_eV": 0.82, "least_direct_gap_eV": 0.82, "magnetic_order": "none"}, "measured": ["Measured at an unlisted temperature: a = 10.475 Å (Pertlik, Journal of Solid State Chemistry, 1994; COD 9012202). The relaxed volume is 1.1% smaller. In the measured cell, the relaxed fractional coordinates put every atom within 0.12 Å of its measured place."], "notes_on_the_results": {"notes": ["Relaxed Ag₇AsS₆: space group P2_13, 56 atoms in the primitive cell, 20.29 Å³ per atom, 5.98 g/cm³", "Neighbours: Ag1 has 2 S at 2.40 and 2.41 Å (180° apart) and 3 Ag at 2.95 Å. Ag2 has 4 S (3 at 2.50 to 2.57 and 1 at 3.08 Å) and 2 Ag at 2.95 and 2.99 Å [AgS₄, with angles of 87 to 135°]. Ag3 has 4 S at 2.51 to 2.75 Å and 3 Ag (2 at 2.95 and 1 at 2.99 Å) [AgS₄, with angles of 90 to 136°]. As has 4 S (3 at 2.18 and 1 at 2.19 Å) [AsS₄ tetrahedron]. S1 has 7 Ag (1 at 2.40, 3 at 2.51 and 3 at 3.08 Å). S2 has 7 Ag (1 at 2.41, 3 at 2.53 and 3 at 2.75 Å). S3 and S4 have 1 As at 2.18 to 2.19 Å and 3 Ag at 2.50 to 2.72 Å.", "Formation energy: −0.154 eV per atom, from fcc Ag (space group Fm-3m), grey As (space group R-3m) and orthorhombic S₈ (space group Fddd).", "Magnetism: no moments survive from a start with parallel spins.", "Band gap (r²SCAN+D4): 0.82 eV, direct, at Γ."]}, "run_times": {"this_calculation": ["The learned potential PET-MAD, first guess at the structure, which DFT may not use (56 atoms): 13 s on 4 vCPUs (AMD EPYC).", "r²SCAN+D4 single point, 2 runs (56 atoms): 21 s (32 k-points) and 1.7 min (3×3×3 k-mesh, spin-polarised) on 16 vCPUs.", "r²SCAN+D4 relaxation (56 atoms, 3×3×3 k-mesh, 6 steps): 40 s on 16 vCPUs (AMD EPYC).", "r²SCAN+D4 single point with band energies, 2 runs (56 atoms, 3×3×3 k-mesh): 54 s (bands at 14 k-points) and 89 s (bands at 31 k-points) on 16 vCPUs (AMD EPYC).", "Together these used 82 vCPU-minutes."]}}